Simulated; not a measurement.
{"formula": "CaAg3Rh4O12", "space_group": "Im-3", "property": "a calculation that gave no result", "of": {"calculation": "magnetocrystalline anisotropy", "settings": {"functional": "r2SCAN", "self-consistent": false}}, "method": {"name": "magnetocrystalline anisotropy, for the crystal as relaxed in r²SCAN", "program": "dft"}, "notes": ["The remaining notes are on the crystal's structure and ground state.", "Without a U, r²SCAN can turn an insulating oxide or halide with moments into a metal.", "r²SCAN can give a metal moments that are too large, or that the real one lacks, and can choose the wrong order."], "caution": "The crystal's structure or ground state is in some doubt; see the notes after the results.", "structure": {"cell": {"a": 7.571}, "sites": [["Ag", "6b", 0, 0.5, 0.5], ["Ca", "2a", 0, 0, 0], ["Rh", "8c", 0.25, 0.25, 0.25], ["O", "24g", 0, 0.1748, 0.2959]], "relaxed_in": "r²SCAN", "starting_structure": "a calculated one from the Open Quantum Materials Database"}, "ground_state": {"method": "r²SCAN", "program": "dft", "energy_above_hull_meV_per_atom": 24, "magnetic_order": "ferromagnetic", "kind_of_order_is_decided_in_this_method": false}, "notes_on_the_results": {"notes": ["No orbital moments are given, since the spins' response to spin–orbit coupling could not be solved. By its cubic symmetry the crystal has no anisotropy of second order.", "The remaining notes are on the crystal's structure and ground state.", "The magnetic order is undecided, since the lowest states are too close to rank with confidence."]}, "run_times": {"this_calculation": ["r²SCAN single point with force-theorem magnetic anisotropy, stopped by an error (20 atoms, 6×6×6 k-mesh, spin-polarised): 28 s on 16 vCPUs (Intel Xeon)."]}}